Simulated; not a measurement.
{"formula": "Ba2MnPd3As4", "space_group": "P-4m2", "property": "magnetic moments under pressure", "method": {"name": "r²SCAN, from cells of slightly less and more volume with the shape and atoms relaxed, at 0 K", "program": "dft", "known_error": "In our tests of r²SCAN on three strongly magnetic metals, the net moment's fall with pressure was within 12% of the measured one in two of them, but three times too small in YFe₂, and in 29 crystals whose d ln m/d ln V was 1 or more, another meta-GGA found no magnetic order in half, and typically differed by a factor of two in the rest."}, "notes": ["The remaining notes are on the crystal's structure and ground state.", "r²SCAN can give a metal moments that are too large, or that the real one lacks, and can choose the wrong order."], "structure": {"cell": {"a": 4.519, "c": 10.475}, "sites": [["Ba", "2g", 0, 0.5, 0.2561], ["Mn", "1a", 0, 0, 0], ["Pd", "1b", 0.5, 0.5, 0], ["Pd", "2g", 0, 0.5, 0.6125], ["As", "1c", 0.5, 0.5, 0.5], ["As", "1d", 0, 0, 0.5], ["As", "2g", 0, 0.5, 0.8706]], "relaxed_in": "r²SCAN", "starting_structure": "a calculated one from the Alexandria database"}, "values": {"log_moment_slope_with_log_volume": 0.42, "hydrostatic_bulk_modulus_GPa": 77.3}, "ground_state": {"method": "r²SCAN", "program": "dft", "energy_above_hull_meV_per_atom": 33, "magnetic_order": "antiferromagnetic"}, "notes_on_the_results": {"notes": ["With 2% less and more volume (steps of 0.02 in ln V), and the shape and atoms relaxed, in the same magnetic order, the pressure changes by +1.63 and −1.46 GPa, which is a bulk modulus of 77.3 GPa. Each 1% of volume changes a by 0.31% and c by 0.38%.", "The integral of the spin density's size, which is 0.50 μB per atom, changes by −0.83% when squeezed and by +0.84% when stretched, so d ln m/d ln V is 0.42."]}, "run_times": {"this_property": ["r²SCAN relaxation in a fixed cell, 7 runs (20 atoms, 256 k-points, spin-polarised): from 74 s (1 step) to 2.2 min (4 steps) on 16 vCPUs (AMD EPYC), summing to 11 min."]}}